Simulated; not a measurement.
{"formula": "Ba2Ni2Au", "space_group": "Immm", "property": "electric field gradients and quadrupole couplings", "method": {"name": "r²SCAN", "program": "our DFT code", "known_error": "These runs use's own PAW data, which differ from the ground state's."}, "notes": ["The gradients are for atoms at rest. Vzz is the tensor's principal value of largest size. A coupling is the size of eQVzz/h, for the isotope's tabulated quadrupole moment Q (Stone, IAEA, INDC(NDS)-0833, 2021).", "Spin–orbit coupling is left out, which can move the gradients at and beside Au. In our tests it moved some heavy elements' by next to nothing, and Bi's in Bi₂Se₃ by over half."], "caution": "Some of these results are doubtful; see the notes after them.", "structure": {"cell": {"a": 4.648, "b": 5.556, "c": 9.47}, "sites": [["Ba", "4i", 0, 0, 0.3082], ["Ni", "4g", 0, 0.2186, 0], ["Au", "2b", 0, 0.5, 0.5]], "relaxed_in": "r²SCAN", "starting_structure": "a guess, made by putting other elements into a known structure and scaling its cell"}, "values": {"sites": {"Ba": {"Vzz_1e21_V_per_m2": -5.9, "asymmetry": 0.93, "isotope": "137Ba", "quadrupole_coupling_size_MHz": 33.7, "highest_NQR_line_MHz": 19.1}, "Ni": {"Vzz_1e21_V_per_m2": 4.64, "asymmetry": 0.56, "isotope": "61Ni", "quadrupole_coupling_size_MHz": 18.2, "highest_NQR_line_MHz": 9.55}, "Au": {"Vzz_1e21_V_per_m2": -35.6, "asymmetry": 0.69, "Vzz_axis": "along a", "isotope": "197Au", "quadrupole_coupling_size_MHz": 471, "highest_NQR_line_MHz": 254}}}, "ground_state": {"method": "r²SCAN", "program": "our DFT code", "energy_above_hull_meV_per_atom": 181, "magnetic_order": "none"}, "notes_on_the_results": {"notes": ["By Löwdin's projections in our DFT code, Au's d orbitals hold 9.66 electrons, and dxy + dx²−y² − (dxz + dyz)/2 − dz² is +0.02, with z along the axis of Vzz. These counts move charge from anions to cations, so they compare only between sites with like neighbours, and to about 0.03 electron. A positive imbalance makes Vzz more positive, but uneven p orbitals, which aren't counted, often outweigh it.", "The gradient at Au is less sure than the known error says. Those of linear gold(I) were 11 to 38% too small, and those of square-planar gold(III) up to 1.9 mm/s off, most of all where the measured one is near zero.", "The gradient at Ni is less sure than the known error says. In our repeats of gradients over 0.3 × 10²¹ V/m² that passed our other checks, our DFT code's and VASP's sizes differed by over a quarter at 17 of 48 sites of Ni, against 4% of the sites of most other elements.", "At Ba and Ni, a coarser mesh of k-points may change the gradient by up to a quarter, or by 0.04 × 10²¹ V/m² where it is small.", "Where the asymmetry is near 1, Vzz's sign and axis say little."]}, "run_times": {"this_property": ["Our DFT code, r²SCAN single point with electric field gradients (5 atoms, 3,645 k-points): 2.1 min on 4 vCPUs (Intel Xeon).", "Our DFT code, r²SCAN single point with electric field gradients on a coarser k-mesh as a check (5 atoms, 1,568 k-points): 28 s on 4 vCPUs (Intel Xeon).", "Our DFT code, r²SCAN single point (5 atoms, 784 k-points): 20 s on 4 vCPUs (AMD EPYC).", "Together these used 11 vCPU-minutes."]}}